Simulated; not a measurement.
{"formula": "AgIn3As2Te2", "space_group": "P-4m2", "property": "orbital make-up of the electronic states", "method": {"name": "r²SCAN+rVV10, with Löwdin's projections of the states", "program": "our DFT code", "known_error": "In our tests on 61 crystals, our DFT code and VASP agreed within 0.05 eV on a centre and 1 point on a share nine times in ten, but another choice of orbitals often changes a share by 10 to 60% of itself, and typically moves a centre by 0.1 eV, or by 0.3 for an early metal's d and 0.7 for a metal's p."}, "notes": ["Our DFT code projects the states on free atoms' orbitals, made orthogonal by Löwdin's method, and our own script averages over energy, so counts and shares are approximate.", "A shell's centre is the mean energy of the middle 80% of its filled states, over all its element's atoms, and its marks are the means around their 10% and 90% points. Its count includes its share of the bonds, so a formally empty shell has one too.", "Energies are from the Fermi level, and states are counted down to −12 eV, or −17 for In 5s, In 5p, As 4s, As 4p, Te 5s and Te 5p. A shell may have gaps between its marks, so its centre is a mean and needn't be a level. Weight in a distant band can pull a mark far out, and the centre too.", "Densities of states are of both spins, and are converged to about 5%, except beside narrow peaks and in dips. Those at the Fermi level are averaged over about 0.1 eV, so beside a steep edge they take in its tail.", "The rest of the states lies in shells that aren't named, such as most elements' outer s, or in no orbital, as between the atoms. Most metals' empty p shells aren't projected on, so their neighbours' counts and shares take in part of that weight.", "These states are calculated without spin–orbit coupling, which would split In 5p and Te 5p.", "The remaining notes are on the crystal's structure and ground state.", "r²SCAN+rVV10 puts Cu's and Ag's filled d levels too high, so such a compound's gap is typically 0.6 to 1.1 eV too narrow, and can close."], "values": {"filled_shells": {"Ag 4d": {"electrons_per_atom": 9.9, "centre_eV": -3.99, "lower_mark_eV": -4.6, "upper_mark_eV": -2.2}, "In 5s": {"electrons_per_atom": 1.1, "centre_eV": -6.3, "lower_mark_eV": -11.5, "upper_mark_eV": -3.6}, "In 5p": {"electrons_per_atom": 1.7, "centre_eV": null, "lower_mark_eV": null, "upper_mark_eV": -1.7}, "As 4s": {"electrons_per_atom": 1.5, "centre_eV": -11.09, "lower_mark_eV": -12.7, "upper_mark_eV": -7.7}, "As 4p": {"electrons_per_atom": 3.7, "centre_eV": -3.04, "lower_mark_eV": -6.0, "upper_mark_eV": -1.3}, "Te 5s": {"electrons_per_atom": 1.7, "centre_eV": -11.33, "lower_mark_eV": -11.9, "upper_mark_eV": -7.9}, "Te 5p": {"electrons_per_atom": 4.5, "centre_eV": -2.74, "lower_mark_eV": -5.3, "upper_mark_eV": -0.8}}, "states_at_the_fermi_level_per_eV_per_atom": 0.002, "mean_states_per_eV_per_atom_in_ranges_from_the_fermi_level": {"−1.5 to 0 eV": 0.35, "−0.3 to 0 eV": 0.19, "0 to 0.3 eV": 0.0, "0 to 1.5 eV": 0.072}, "shares_at_the_fermi_level_percent": {"Te 5p": 64, "As 4p": 18, "Ag 4d": 13, "In 5p": 2, "the rest": 2}, "states_at_the_fermi_level_per_eV_per_atom_of_its_element": {"Ag 4d": 0.002, "In 5s": 0.0, "In 5p": 0.0, "As 4s": 0.0, "As 4p": 0.001, "Te 5s": 0.0, "Te 5p": 0.005}}, "structure": {"cell": {"a": 4.389, "c": 12.742}, "sites": [["Ag", "1a", 0, 0, 0], ["In", "1d", 0, 0, 0.5], ["In", "2f", 0.5, 0.5, 0.2669], ["As", "2g", 0, 0.5, 0.3833], ["Te", "2g", 0, 0.5, 0.8693]], "relaxed_in": "r²SCAN+rVV10", "starting_structure": "a calculated one, made by putting other elements into a structure from the Materials Project or the Crystallography Open Database and relaxing it with the learned potential PET-OMat"}, "ground_state": {"method": "r²SCAN+rVV10", "program": "our DFT code", "energy_above_hull_meV_per_atom": 10, "magnetic_order": "none"}, "notes_on_the_results": {"notes": ["Part of In 5p lies far down, among the s bands, which pull its lower mark down to −11.3 eV, and can pull its centre too, which comes out at −4.61 eV, so neither is given as a value.", "Within 1.5 eV of the Fermi level the density of states, per eV and atom and averaged over about 0.1 eV, is highest (0.77) at the lower end of that range. Unaveraged, it is under 0.002, as in a gap or a very light band, from about −0.02 to +0.42 eV."]}, "run_times": {"this_property": ["Our DFT code, r²SCAN+rVV10 single point with density of states (8 atoms, 192 k-points, 1,350-point k-mesh for the density of states): 29 s on 16 vCPUs (AMD EPYC)."]}}